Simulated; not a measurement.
{"formula": "Y4GeO8", "space_group": "Pnma", "property": "point defect", "of": {"defect": "Sb on Ge's site"}, "method": {"name": "HSE06 supercell at one k-point, with the atoms held where r²SCAN left them after a search in PBEsol, and corrected for its size", "program": "VASP 6.6.1, with our DFT code for the band gap and the permittivities, and pydefect 0.10.1 for the correction", "known_error": "Twenty donors' levels were 0.13 eV from measured ones on average, but the eight deeper than 0.1 eV were 0.3 off and the worst 1.2; it binds localised holes less deeply than our study in r²SCAN, by up to 2 eV in the widest gaps."}, "notes": ["Charges from +1 to −1 were calculated, in a supercell of 104 atoms whose images lie 8.9 Å apart. There, at one mean-value k-point, away from Γ, VASP relaxed eleven defect structures with PBEsol, and then, with r²SCAN, the best at each charge that the defect held. A relaxation stops, often at its first step in the second functional, once it is predicted to gain under 4 meV more in the first or 8 meV in the second, and that gain is counted. One that runs out of steps may have up to 50 meV left. The size correction (after Kumagai and Oba) uses a static permittivity of 11.3 to 15.3 by axis.", "Only the nearest neighbours are listed, so longer bonds may be left out.", "The remaining notes are on the crystal's structure and ground state.", "The gap in r²SCAN is typically 20 to 30% too narrow, by our tests."], "caution": "Some of these results are doubtful; see the notes after them.", "structure": {"cell": {"a": 18.201, "b": 7.098, "c": 5.438}, "sites": [["Y", "4c", 0.0202, 0.25, 0.0251], ["Y", "4c", 0.2157, 0.25, 0.0289], ["Y", "8d", 0.0975, 0.0067, 0.531], ["Ge", "4c", 0.3205, 0.25, 0.491], ["O", "4c", 0.1215, 0.25, 0.2767], ["O", "4c", 0.1214, 0.25, 0.7764], ["O", "4c", 0.3356, 0.25, 0.8132], ["O", "4c", 0.4016, 0.25, 0.3114], ["O", "8d", 0.0095, 0.5258, 0.2575], ["O", "8d", 0.2261, 0.5557, 0.8645]], "relaxed_in": "r²SCAN", "starting_structure": "a guess, made by putting other elements into another crystal's structure, and relaxing or resizing it with learned potentials"}, "values": {"host_band_gap_eV": 5.0, "stable_charges": [1, 0, -1], "transition_levels": [{"charges": "+1/0", "above_valence_band_eV": 2.33, "below_conduction_band_eV": 2.67}, {"charges": "0/-1", "above_valence_band_eV": 2.36, "below_conduction_band_eV": 2.64}]}, "ground_state": {"method": "r²SCAN", "program": "our DFT code", "energy_above_hull_meV_per_atom": 0, "magnetic_order": "none"}, "notes_on_the_results": {"notes": ["VASP then ran HSE06 on four of the defect's structures and on the perfect cell, with the atoms held. Those are the states that were stable in r²SCAN or might become so, and the hybrid hasn't tested any other charge. The valence-band top is the perfect cell's highest level, moved by r²SCAN's step from its k-point to the true top, and the gap of 5.0 eV is HSE06's by our DFT code.", "As the Fermi level rises through the gap, the defect's charge goes from +1 to 0, then −1. (+1/0) lies 2.33 eV above the valence-band top and 2.67 eV below the conduction-band bottom. (0/−1) lies 2.36 eV above the valence-band top and 2.64 eV below the conduction-band bottom.", "Counting from the valence-band top, the study from r²SCAN's energies, in the same gap, has (+1/0) unsettled at 2.14 eV; (0/−1) at 2.35 eV. That study's energy at a charge of 0 isn't plain r²SCAN's, whose self-interaction tends to spread a carrier. The trapped hole's energy is taken from its orbital, as calculated in the same structure without that carrier.", "At a charge of +1, it has 4 O at 1.88 Å, where Ge had 4 O at 1.77 Å. At a charge of 0, with one unpaired electron and 89% of the atoms' spin on three O and one Sb, it has 4 O at 1.94 to 2.04 Å, where Ge had 4 O at 1.77 Å. At a charge of −1, it has 4 O at 2.00 to 2.23 Å, where Ge had 4 O at 1.77 Å, and lies 0.4 Å off the site.", "With self-interaction taken out, the study in r²SCAN traps a hole 2.35 eV from the valence-band top, at a charge of 0. Methods can differ by half an eV or more on such a carrier, even on one structure.", "The charge 0 is stable by only 0.01 eV, which is within this method's error, so it may not be stable at all. HSE06 often makes so wide a gap too narrow, by a few tenths of an eV or, in the widest, by over 2 eV, so levels may lie further from one edge or both than is given, and one just inside the true gap may be missed."]}, "run_times": {"this_property": ["Our DFT code, r²SCAN single point (52 atoms, 16 k-points): 28 s on 4 vCPUs (Intel Xeon).", "Our DFT code, HSE06 single point with band energies (52 atoms, 12 k-points, bands at 1 k-point): 2.0 min on 32 vCPUs (AMD EPYC).", "Our DFT code, r²SCAN single point with band energies (52 atoms, 24 k-points, bands at 4 k-points): 14 s on 16 vCPUs (AMD EPYC).", "Our DFT code, r²SCAN DFPT Γ-point phonons, permittivity and Born charges with their ground state (52 atoms, 16 k-points, further k-points of its own for the field's response): 5.3 min on 16 vCPUs (Intel Xeon).", "pydefect, finite-size charge corrections, 19 runs: 2 to 7 s each on 4 vCPUs, summing to 57 s.", "Its runs, timed or not, include those on the perfect crystal, and the semilocal search for the defect's structures."]}}